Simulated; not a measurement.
{"formula": "Ba2CeS4", "space_group": "Pbam", "property": "electric field gradients and quadrupole couplings", "method": {"name": "r²SCAN+rVV10", "program": "dft", "known_error": "In our tests on 74 crystals, 83 quadrupole couplings of various elements lay typically 10% from the measured ones, and within 25% four times in five, though small ones can be far off."}, "notes": ["The gradients are for atoms at rest. Vzz is the tensor's principal value of largest size. A coupling is the size of eQVzz/h, for the isotope's tabulated quadrupole moment Q (Stone, IAEA, INDC(NDS)-0833, 2021). A site's number counts its element's sites in the structure's order.", "Spin–orbit coupling is left out, which can move the gradients at and beside Ce. In our tests it moved some heavy elements' by next to nothing, and Bi's in Bi₂Se₃ by over half.", "The remaining notes are on the crystal's structure and ground state.", "r²SCAN leaves the 4f electron of trivalent Ce at the Fermi level, which can make an insulator a metal. A partly filled 4f shell has several states in r²SCAN, and a calculation can end in one that is up to 0.1 eV per atom above the lowest.", "The gap in r²SCAN+rVV10 is typically 20 to 30% too narrow, by our tests."], "caution": "Some of these results are doubtful; see the notes after them.", "structure": {"cell": {"a": 7.717, "b": 12.336, "c": 4.35}, "sites": [["Ba", "4g", 0.08, 0.3193, 0], ["Ce", "2b", 0, 0, 0.5], ["S", "4g", 0.2164, 0.0509, 0], ["S", "4h", 0.1343, 0.8016, 0.5]], "relaxed_in": "r²SCAN+rVV10", "starting_structure": "a calculated one from the Alexandria database"}, "values": {"sites": {"Ba": {"Vzz_1e21_V_per_m2": -7.46, "asymmetry": 0.49, "isotope": "137Ba", "quadrupole_coupling_size_MHz": 42.6, "highest_NQR_line_MHz": 22.1}, "Ce": {"Vzz_1e21_V_per_m2": 13.0, "asymmetry": 0.69}, "S1": {"Vzz_1e21_V_per_m2": -0.65, "asymmetry": 0.2, "Vzz_axis": "at 70° to its shortest bond (to Ce)", "isotope": "33S", "quadrupole_coupling_size_MHz": 1.09, "highest_NQR_line_MHz": 0.548}, "S2": {"Vzz_1e21_V_per_m2": 0.59, "asymmetry": 0.95, "Vzz_axis": "at 83° to its shortest bond (to Ce)", "isotope": "33S", "quadrupole_coupling_size_MHz": 0.995, "highest_NQR_line_MHz": 0.567}}}, "ground_state": {"method": "r²SCAN+rVV10", "program": "dft", "energy_above_hull_meV_per_atom": 6, "magnetic_order": "none"}, "notes_on_the_results": {"notes": ["By Löwdin's projections, S1's p orbital along the axis of Vzz holds 1.58 electrons, and the two across it 1.56 each on average; S2's p orbital along the axis of Vzz holds 1.58 electrons, and the two across it 1.56 each on average. These counts move charge from anions to cations, so they compare only between sites with like neighbours, and to about 0.03 electron. In our tests an imbalance of under 0.2 electron followed the gradient poorly.", "Where the asymmetry is near 1, Vzz's sign and axis say little.", "The remaining notes are on the crystal's structure and ground state.", "Its Ce comes out tetravalent, with no moment, which is doubtful in a compound without N, O, F or Cl: in our tests Ce was trivalent in all 30 such compounds that had a gap and a measured structure, though most of their formulas ask for that. So the real crystal, if it exists, may have moments on Ce, and then a narrower gap or none, whatever the method's usual error."]}, "run_times": {"this_property": ["r²SCAN+rVV10 single point with electric field gradients (14 atoms, 135 k-points): 31 s on 16 vCPUs (Intel Xeon).", "r²SCAN+rVV10 single point (14 atoms, 135 k-points): 28 s on 16 vCPUs (Intel Xeon).", "Together these used 16 vCPU-minutes."]}}